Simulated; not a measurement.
{"formula": "PdTe", "space_group": "Fm-3m", "property": "orbital make-up of the electronic states", "method": {"name": "r²SCAN, with Löwdin's projections of the states", "program": "our DFT code", "known_error": "In our tests on 61 crystals, our DFT code and VASP agreed within 0.05 eV on a centre and 1 point on a share nine times in ten, but another choice of orbitals often changes a share by 10 to 60% of itself, and typically moves a centre by 0.1 eV, or by 0.3 for an early metal's d and 0.7 for a metal's p."}, "notes": ["Our DFT code projects the states on free atoms' orbitals, made orthogonal by Löwdin's method, and our own script averages over energy, so counts and shares are approximate.", "A shell's centre is the mean energy of the middle 80% of its filled states, over all its element's atoms, and its marks are the means around their 10% and 90% points. Its count includes its share of the bonds, so a formally empty shell has one too.", "Energies are from the Fermi level, and states are counted down to −12 eV, or −17 for Te 5s and Te 5p. A shell may have gaps between its marks, so its centre is a mean and needn't be a level. Weight in a distant band can pull a mark far out, and the centre too.", "Densities of states are of both spins, and are converged to about 5%, except beside narrow peaks and in dips. Those at the Fermi level are averaged over about 0.1 eV, so beside a steep edge they take in its tail.", "The rest of the states lies in shells that aren't named, such as most elements' outer s, or in no orbital, as between the atoms. Most metals' empty p shells aren't projected on, so their neighbours' counts and shares take in part of that weight.", "These states are calculated without spin–orbit coupling, which would split Te 5p."], "structure": {"cell": {"a": 5.569}, "sites": [["Pd", "4a", 0, 0, 0], ["Te", "4b", 0.5, 0.5, 0.5]], "relaxed_in": "r²SCAN", "starting_structure": "a calculated one from the Open Quantum Materials Database"}, "values": {"filled_shells": {"Pd 4d": {"electrons_per_atom": 9.3, "centre_eV": -2.93, "lower_mark_eV": -4.7, "upper_mark_eV": -1.4}, "Te 5s": {"electrons_per_atom": 1.8, "centre_eV": -11.75, "lower_mark_eV": -12.6, "upper_mark_eV": -6.3}, "Te 5p": {"electrons_per_atom": 4.1, "centre_eV": -3.6, "lower_mark_eV": -5.7, "upper_mark_eV": -0.6}}, "states_at_the_fermi_level_per_eV_per_atom": 0.56, "mean_states_per_eV_per_atom_in_ranges_from_the_fermi_level": {"−1.5 to 0 eV": 0.72, "−0.3 to 0 eV": 0.63, "0 to 0.3 eV": 0.54, "0 to 1.5 eV": 0.46}, "shares_at_the_fermi_level_percent": {"Te 5p": 57, "Pd 4d": 34, "Te 5s": 3, "the rest": 6}, "states_at_the_fermi_level_per_eV_per_atom_of_its_element": {"Pd 4d": 0.38, "Te 5s": 0.036, "Te 5p": 0.64}}, "ground_state": {"method": "r²SCAN", "program": "our DFT code", "energy_above_hull_meV_per_atom": 87, "magnetic_order": "none"}, "notes_on_the_results": {"notes": ["Within 1.5 eV of the Fermi level the density of states, per eV and atom and averaged over about 0.1 eV, is highest (1.01) at −1.45 eV. Within 1.5 eV of the Fermi level it is lowest (0.38) at the upper end of that range.", "The remaining notes are on the crystal's structure and ground state.", "Another structure of this formula, a measured one (COD 1538227) in space group P6_3/mmc, lies 64 meV per atom below the crystal."]}, "run_times": {"this_property": ["Our DFT code, r²SCAN single point with density of states (2 atoms, 11×11×11 k-mesh, 20×20×20 k-mesh for the density of states): 5 s on 4 vCPUs (Intel Xeon)."]}}